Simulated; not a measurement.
{"formula": "Rb2TlTeS", "space_group": "P2_1/m", "property": "Bader charges", "method": {"name": "r²SCAN+rVV10, with Bader's analysis of the density", "program": "our DFT code", "known_error": "In our tests on over 100 crystals, our DFT code's and VASP's mean charges of an element differed by 0.01 e in the median, and by about 0.3 e at most, in perchlorates, where our DFT code's match a calculation with all the electrons."}, "notes": ["A Bader charge is not an oxidation state: in a salt it's usually smaller, and in an alloy it also counts how the atoms share the space.", "Our own script averages the atoms' charges, and gives any maximum of the density on a bond between two like atoms of a non-metal or metalloid to those atoms.", "Electrons between the atoms, as in an electride, count as an atom's unless the density has a maximum there.", "The values leave out spin–orbit coupling."], "caution": "The crystal's structure or ground state is in some doubt; see the notes after the results.", "values": {"mean_charges_e": {"Rb": 0.79, "Tl": 0.37, "Te": -0.76, "S": -1.19}, "mean_basin_volumes_Å3": {"Rb": 29.1, "Tl": 30.0, "Te": 51.3, "S": 39.6}}, "structure": {"cell": {"a": 7.73, "b": 5.582, "c": 8.314, "beta": 92.32}, "sites": [["Rb", "2e", 0.1316, 0.25, 0.4504], ["Rb", "2e", 0.2161, 0.25, 0.999], ["Tl", "2e", 0.5524, 0.25, 0.6743], ["Te", "2e", 0.5998, 0.25, 0.2939], ["S", "2e", 0.8722, 0.25, 0.7674]], "relaxed_in": "r²SCAN+rVV10", "starting_structure": "a calculated one from the Alexandria database"}, "ground_state": {"method": "r²SCAN+rVV10", "program": "our DFT code", "energy_above_hull_meV_per_atom": 18, "magnetic_order": "none"}, "notes_on_the_results": {"notes": ["The remaining notes are on the crystal's structure and ground state.", "The crystal's relaxation moved far from the starting structure."]}, "run_times": {"this_property": ["Our DFT code, r²SCAN+rVV10 single point with Bader charges (10 atoms, 252 k-points): 19 s on 16 vCPUs (Intel Xeon)."]}}